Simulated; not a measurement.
{"material": "amorphous SiO₂/largely crystalline HfO₂ with an oxide layer of 50% Mo and 50% Ta", "family": "dipole layers between amorphous silica and largely crystalline hafnia", "design": {"dopant": "Mo", "codopant": "Ta", "share": 50}, "added_cations_1e14_per_cm2": {"Mo": 3.63, "Ta": 3.63}, "method": "Learned potentials made this structure. NEP89 quenched the two films, and PET-MAD relaxed them, and then, with every mass set to 25 u, melted the middle of the stack at 5000 K, held it at 3200 K for 4.5 ps, cooled it to 1400 K in 9 ps and then to 100 K, and relaxed it. r²SCAN at 500 eV (PAW, Γ point, dipole correction) then relaxed it for up to 12 steps, towards 0.12 eV/Å. Atoms tagged 0 stayed where the potentials put them, and those tagged 2 moved as one body. The undoped stacks' and crystalline oxides' values were calculated beforehand in the DFT code, with the same PAW files. A threshold shift is the vacuum step of a blank, which is the same stack with a layer of HfO₂, less this stack's.", "check_against_measurements": "This method missed its check: for six elements, differences between mean shifts were 0.32 V off, where 0.25 was allowed and predicting no change gives 0.44. That supports a large change's direction, and not its size. The other quantities are unchecked. No measured shift was compared for Mo.", "limits": "There is no silicon channel, gate metal or fixed charge, and the layer was put at the interface by hand. The potentials have no explicit long-range electrostatics. PET-MAD's energies favour large dipoles more than r²SCAN's do, so it probably exaggerates differences between layers. The slab's free faces can set its gap. The melt's height is fixed by an assumed volume for each oxide, which the added thickness mostly repeats.", "note": "This is one small glass. Its step scatters from glass to glass by 0.6 to 1.2 V, depending on the layer, so only the mean of many is a prediction. A state's shares are as the DFT code divides it among the atoms, and another division would give other shares.", "zero_of_the_shifts": "The blank only adds HfO₂ to HfO₂, which should shift nothing, yet its vacuum step lies 0.26 ± 0.05 V from that of the stack with no layer, for an unknown cause. So the zero of these shifts is unsure by about that much, and those from the blank were mostly more negative than the measured ones.", "threshold_shift_of_all_cells_V": {"mean": -0.344, "standard_error": 0.074, "cells": 125, "mean_from_the_stack_with_no_layer": -0.078}, "r2SCAN": {"vacuum_step_hafnia_less_silica_eV": -3.048, "slab_gap_eV": 1.388, "highest_filled_state_shares": {"Si": 0.05, "O": 0.95, "Hf": 0.0, "Mo": 0.0, "Ta": 0.0}, "lowest_empty_state_shares": {"Si": 0.0, "O": 0.35, "Hf": 0.02, "Mo": 0.54, "Ta": 0.09}, "threshold_shift_V": 1.432, "largest_force_left_eV_per_angstrom": 0.088, "dopants": {"Mo": {"effective_coordination_number": 3.88, "oxygen_bond_angstrom": 1.776, "share_of_its_oxygens_on_Si": 0.12, "share_of_its_oxygens_on_Hf": 0.35}, "Ta": {"effective_coordination_number": 4.91, "oxygen_bond_angstrom": 1.921, "share_of_its_oxygens_on_Si": 0.37, "share_of_its_oxygens_on_Hf": 0.21}}, "Si_O_Si_bridges": 44, "oxygens_on_one_Si": 9, "O_O_bonds": 0}, "structure_from_the_learned_potentials": {"cell_angstrom": [10.5, 10.5, 30.0], "elements": "Si O Si O O O O O O Si O O O O Si Si O Si O Si O O O O Si O Si Si O O Si O O Si Si Si O O O Si O Si O O O Si Si Si Si O O O O O O O O O O O Si Si O O Si O O Si O O O O Hf O O O O O O O O O O O Hf Hf Hf O Hf O O O O O Hf Hf O O Hf O Hf O O O Hf O O O O Hf Hf O O Hf O O O O Hf Hf O O Hf Hf O O Hf O O Hf O O O Hf Hf O O O Hf O Hf O Hf O O O O Mo Ta Mo O O O O O Ta O O O Ta Mo O O Ta O O O O Mo O O O O O", "tags": "111010101100101011100001100001100000100110101101111001101110001000011100111121222112111212221112212122221211222122212111211211122111122112212222111111111111111111111111111111", "positions_angstrom": [[5.325, 8.929, 13.447], [9.861, 1.256, 9.963], [3.03, 9.091, 11.42], [9.895, 1.526, 6.049], [6.68, 1.903, 11.561], [2.95, 8.216, 5.326], [3.95, 9.09, 10.093], [3.954, 6.67, 8.751], [9.276, 2.791, 11.939], [8.377, 1.827, 10.892], [7.539, 0.433, 5.28], [5.524, 9.154, 5.251], [4.795, 0.427, 17.314], [8.316, 4.594, 7.692], [7.597, 9.611, 11.306], [4.426, 3.384, 8.574], [1.401, 2.083, 12.872], [7.317, 4.264, 8.912], [1.845, 2.19, 10.352], [0.412, 2.685, 6.591], [1.203, 8.597, 7.238], [1.874, 0.763, 8.216], [1.94, 2.366, 6.175], [7.512, 5.593, 9.851], [6.902, 6.901, 10.545], [10.326, 4.081, 6.027], [7.068, 9.426, 5.722], [8.041, 10.284, 8.321], [0.317, 2.795, 8.22], [6.06, 7.762, 9.455], [2.369, 1.48, 11.709], [9.375, 7.399, 7.272], [2.1, 6.208, 6.821], [9.219, 7.242, 5.654], [4.06, 9.236, 5.981], [2.875, 1.327, 7.026], [4.226, 4.354, 17.436], [3.12, 4.274, 8.246], [8.546, 5.795, 5.329], [0.046, 6.28, 13.233], [6.311, 9.463, 12.292], [1.636, 7.568, 6.048], [6.01, 6.287, 11.777], [5.764, 4.244, 8.221], [7.874, 2.991, 9.747], [5.218, 2.563, 11.568], [8.265, 1.59, 6.157], [4.584, 8.144, 8.934], [0.92, 7.065, 10.454], [4.656, 3.035, 10.125], [7.365, 10.186, 9.77], [0.289, 7.352, 5.122], [3.415, 0.221, 5.982], [7.992, 8.013, 11.099], [2.098, 7.781, 11.286], [9.588, 9.929, 7.985], [9.164, 6.914, 13.846], [3.947, 1.638, 12.08], [8.543, 0.314, 11.808], [7.849, 1.303, 7.736], [10.303, 8.498, 8.035], [2.657, 5.803, 8.295], [1.504, 5.963, 9.434], [7.112, 9.356, 7.354], [8.732, 4.411, 6.148], [4.313, 8.902, 7.532], [8.168, 8.371, 5.12], [0.776, 1.64, 9.237], [2.089, 10.39, 11.515], [0.041, 8.1, 9.586], [4.19, 2.051, 7.672], [7.878, 3.098, 5.655], [5.995, 7.193, 20.778], [8.621, 3.03, 14.464], [0.787, 6.062, 20.998], [7.587, 8.41, 20.47], [0.781, 4.29, 24.879], [7.202, 7.759, 16.092], [4.282, 4.29, 24.879], [0.782, 9.539, 24.879], [9.534, 1.88, 22.87], [4.215, 0.66, 21.211], [4.19, 5.996, 21.234], [7.782, 9.538, 24.879], [7.994, 10.081, 19.352], [4.156, 4.648, 19.599], [4.17, 9.961, 19.223], [4.283, 9.538, 24.879], [2.521, 7.433, 20.683], [6.033, 9.856, 23.059], [6.031, 1.882, 22.87], [9.533, 9.855, 23.059], [0.538, 3.268, 17.722], [2.644, 6.071, 19.161], [0.864, 5.0, 18.984], [2.532, 8.388, 24.45], [4.279, 7.098, 24.817], [3.692, 5.402, 14.439], [9.533, 3.139, 24.452], [9.551, 6.156, 19.019], [4.283, 5.723, 23.349], [7.784, 4.289, 24.88], [7.785, 7.097, 24.82], [4.284, 1.848, 24.826], [9.618, 7.433, 20.666], [2.532, 4.607, 23.061], [3.042, 2.191, 16.397], [7.51, 3.16, 20.54], [9.533, 4.603, 23.057], [6.033, 3.138, 24.453], [9.533, 8.387, 24.45], [7.854, 0.731, 21.237], [0.782, 7.097, 24.823], [4.284, 0.476, 23.354], [2.527, 7.134, 22.866], [6.022, 5.65, 19.456], [0.783, 1.848, 24.825], [4.419, 8.47, 20.675], [7.998, 4.821, 19.479], [0.846, 10.092, 19.488], [2.534, 1.886, 22.871], [9.686, 8.903, 19.207], [9.378, 2.151, 20.823], [2.532, 3.14, 24.454], [0.783, 1.051, 21.139], [0.815, 8.643, 21.06], [2.709, 2.052, 20.802], [6.034, 4.606, 23.061], [6.033, 7.131, 22.867], [5.923, 1.89, 20.749], [5.206, 8.508, 18.066], [2.222, 3.686, 19.778], [7.901, 6.008, 21.219], [7.784, 0.473, 23.352], [0.782, 5.725, 23.35], [1.556, 5.528, 16.707], [8.906, 5.259, 16.123], [7.783, 1.847, 24.821], [0.784, 0.476, 23.353], [5.489, 7.4, 13.958], [7.785, 5.722, 23.35], [9.536, 7.131, 22.868], [6.032, 8.388, 24.449], [2.534, 9.859, 23.062], [5.559, 9.762, 14.826], [2.405, 8.818, 19.121], [4.392, 3.295, 21.175], [4.514, 2.613, 17.087], [10.279, 2.901, 13.459], [8.728, 6.982, 15.677], [9.505, 0.998, 19.226], [2.574, 0.816, 19.236], [8.679, 2.054, 16.768], [9.886, 3.861, 19.982], [9.97, 7.829, 16.429], [5.934, 9.524, 16.696], [5.905, 2.633, 15.874], [0.35, 1.993, 15.196], [4.859, 2.553, 18.972], [5.435, 5.539, 13.455], [10.434, 1.82, 16.909], [0.233, 4.703, 13.605], [7.388, 4.078, 17.739], [7.576, 3.657, 15.901], [3.19, 7.674, 16.078], [6.675, 4.99, 14.729], [5.188, 3.87, 12.582], [6.074, 0.253, 19.566], [2.431, 6.337, 15.415], [0.034, 6.404, 11.646], [7.551, 10.085, 17.383], [1.268, 6.968, 14.086], [0.593, 0.252, 17.42], [3.837, 8.996, 12.816]]}, "structure_after_r2SCAN": {"cell_angstrom": [10.5, 10.5, 30.0], "elements": "Si O Si O O O O O O Si O O O O Si Si O Si O Si O O O O Si O Si Si O O Si O O Si Si Si O O O Si O Si O O O Si Si Si Si O O O O O O O O O O O Si Si O O Si O O Si O O O O Hf O O O O O O O O O O O Hf Hf Hf O Hf O O O O O Hf Hf O O Hf O Hf O O O Hf O O O O Hf Hf O O Hf O O O O Hf Hf O O Hf Hf O O Hf O O Hf O O O Hf Hf O O O Hf O Hf O Hf O O O O Mo Ta Mo O O O O O Ta O O O Ta Mo O O Ta O O O O Mo O O O O O", "tags": "111010101100101011100001100001100000100110101101111001101110001000011100111121222112111212221112212122221211222122212111211211122111122112212222111111111111111111111111111111", "positions_angstrom": [[5.268, 8.962, 13.393], [9.86, 1.255, 9.966], [2.976, 9.112, 11.387], [9.895, 1.526, 6.049], [6.684, 1.915, 11.561], [2.95, 8.216, 5.326], [3.91, 9.09, 10.076], [3.954, 6.67, 8.751], [9.289, 2.777, 11.939], [8.388, 1.822, 10.878], [7.539, 0.433, 5.28], [5.524, 9.154, 5.251], [4.874, 0.516, 17.24], [8.316, 4.594, 7.692], [7.588, 9.615, 11.288], [4.426, 3.384, 8.574], [1.434, 2.114, 12.855], [7.317, 4.263, 8.904], [1.844, 2.221, 10.334], [0.412, 2.685, 6.591], [1.203, 8.597, 7.238], [1.874, 0.763, 8.216], [1.94, 2.366, 6.175], [7.505, 5.599, 9.84], [6.913, 6.913, 10.528], [10.326, 4.081, 6.027], [7.068, 9.426, 5.722], [8.041, 10.284, 8.321], [0.317, 2.795, 8.22], [6.045, 7.785, 9.475], [2.373, 1.492, 11.673], [9.375, 7.399, 7.272], [2.1, 6.208, 6.821], [9.219, 7.242, 5.654], [4.06, 9.236, 5.981], [2.875, 1.327, 7.026], [4.287, 4.388, 17.366], [3.12, 4.274, 8.246], [8.546, 5.795, 5.329], [0.026, 6.281, 13.173], [6.282, 9.451, 12.246], [1.636, 7.568, 6.048], [6.042, 6.295, 11.778], [5.764, 4.244, 8.221], [7.872, 2.998, 9.755], [5.22, 2.568, 11.563], [8.265, 1.59, 6.157], [4.57, 8.146, 8.928], [0.908, 7.063, 10.43], [4.652, 3.07, 10.137], [7.358, 10.211, 9.769], [0.289, 7.352, 5.122], [3.415, 0.221, 5.982], [8.003, 8.023, 11.086], [2.058, 7.789, 11.295], [9.588, 9.929, 7.985], [9.116, 6.886, 13.754], [3.95, 1.63, 12.053], [8.533, 0.308, 11.816], [7.849, 1.303, 7.736], [10.303, 8.498, 8.035], [2.657, 5.803, 8.295], [1.506, 5.961, 9.432], [7.112, 9.356, 7.354], [8.732, 4.411, 6.148], [4.313, 8.902, 7.532], [8.168, 8.371, 5.12], [0.775, 1.641, 9.227], [2.038, 10.416, 11.466], [0.032, 8.111, 9.586], [4.19, 2.051, 7.672], [7.878, 3.098, 5.655], [6.087, 7.292, 20.678], [8.646, 3.102, 14.443], [0.884, 6.157, 20.915], [7.672, 8.502, 20.36], [0.881, 4.41, 24.781], [7.147, 7.843, 15.97], [4.383, 4.41, 24.781], [0.882, 9.659, 24.782], [9.634, 2.001, 22.772], [4.315, 0.764, 21.123], [4.284, 6.098, 21.14], [7.883, 9.658, 24.781], [8.086, 10.172, 19.238], [4.25, 4.735, 19.495], [4.268, 10.067, 19.124], [4.384, 9.659, 24.782], [2.626, 7.519, 20.58], [6.134, 9.976, 22.962], [6.131, 2.003, 22.772], [9.634, 9.976, 22.961], [0.616, 3.307, 17.649], [2.737, 6.16, 19.063], [0.956, 5.074, 18.861], [2.632, 8.508, 24.352], [4.38, 7.219, 24.719], [3.654, 5.44, 14.415], [9.634, 3.259, 24.354], [9.643, 6.244, 18.926], [4.383, 5.844, 23.251], [7.885, 4.409, 24.782], [7.885, 7.217, 24.722], [4.384, 1.969, 24.729], [9.712, 7.518, 20.567], [2.633, 4.728, 22.963], [3.088, 2.252, 16.304], [7.612, 3.257, 20.465], [9.634, 4.723, 22.959], [6.133, 3.258, 24.355], [9.634, 8.508, 24.353], [7.962, 0.825, 21.14], [0.883, 7.217, 24.726], [4.384, 0.597, 23.256], [2.627, 7.254, 22.768], [6.111, 5.747, 19.369], [0.884, 1.968, 24.728], [4.523, 8.566, 20.574], [8.09, 4.907, 19.392], [0.951, 10.168, 19.396], [2.635, 2.006, 22.774], [9.775, 9.0, 19.134], [9.477, 2.24, 20.718], [2.633, 3.26, 24.356], [0.879, 1.149, 21.045], [0.915, 8.728, 20.965], [2.813, 2.154, 20.697], [6.134, 4.726, 22.964], [6.134, 7.252, 22.77], [6.022, 1.994, 20.649], [5.258, 8.583, 17.97], [2.312, 3.787, 19.695], [7.995, 6.107, 21.128], [7.884, 0.594, 23.254], [0.883, 5.846, 23.252], [1.547, 5.623, 16.668], [8.907, 5.344, 16.122], [7.883, 1.967, 24.724], [0.885, 0.596, 23.255], [5.381, 7.43, 13.918], [7.885, 5.843, 23.252], [9.636, 7.251, 22.77], [6.133, 8.509, 24.352], [2.634, 9.98, 22.965], [5.534, 9.823, 14.752], [2.509, 8.911, 19.037], [4.495, 3.404, 21.09], [4.562, 2.639, 17.002], [10.315, 2.922, 13.429], [8.676, 7.03, 15.566], [9.591, 1.108, 19.109], [2.662, 0.91, 19.142], [8.708, 2.138, 16.75], [9.975, 3.953, 19.889], [9.907, 7.93, 16.257], [6.002, 9.563, 16.589], [5.942, 2.69, 15.78], [0.347, 1.983, 15.153], [4.896, 2.6, 18.91], [5.43, 5.561, 13.424], [10.461, 1.854, 16.878], [0.263, 4.729, 13.602], [7.41, 4.113, 17.708], [7.602, 3.724, 15.856], [3.159, 7.763, 15.96], [6.7, 5.088, 14.715], [5.184, 3.866, 12.605], [6.176, 0.341, 19.487], [2.398, 6.413, 15.333], [0.011, 6.365, 11.59], [7.621, 10.14, 17.279], [1.22, 7.032, 14.019], [0.652, 0.28, 17.35], [3.78, 9.072, 12.787]]}, "run_times": ["melt and quench of 2 cells with the learned potential PET-MAD, 64 runs (174 atoms): 3,138 to 5,772 s each on 4 vCPUs (AMD EPYC, Intel Xeon).", "r²SCAN relaxation, 128 runs (174 atoms): 139 to 947 s each on 16 vCPUs (AMD EPYC, Intel Xeon).", "HSE06 single point, 4 runs (174 atoms): 534 to 1,585 s each on 16 vCPUs (AMD EPYC, Intel Xeon)."]}